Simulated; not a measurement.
{"material": "amorphous SiO₂/largely crystalline HfO₂ with an oxide layer of 50% Ge and 50% Mo", "family": "dipole layers between amorphous silica and largely crystalline hafnia", "design": {"dopant": "Mo", "codopant": "Ge", "share": 50}, "added_cations_1e14_per_cm2": {"Ge": 3.63, "Mo": 3.63}, "method": "Learned potentials made this structure. NEP89 quenched the two films, and PET-MAD relaxed them, and then, with every mass set to 25 u, melted the middle of the stack at 5000 K, held it at 3200 K for 4.5 ps, cooled it to 1400 K in 9 ps and then to 100 K, and relaxed it. r²SCAN at 500 eV (PAW, Γ point, dipole correction) then relaxed it for up to 12 steps, towards 0.12 eV/Å. Atoms tagged 0 stayed where the potentials put them, and those tagged 2 moved as one body. The undoped stacks' and crystalline oxides' values were calculated beforehand in the DFT code, with the same PAW files. A threshold shift is the vacuum step of a blank, which is the same stack with a layer of HfO₂, less this stack's.", "check_against_measurements": "This method missed its check: for six elements, differences between mean shifts were 0.32 V off, where 0.25 was allowed and predicting no change gives 0.44. That supports a large change's direction, and not its size. The other quantities are unchecked. No measured shift was compared for Ge. No measured shift was compared for Mo.", "limits": "There is no silicon channel, gate metal or fixed charge, and the layer was put at the interface by hand. The potentials have no explicit long-range electrostatics. PET-MAD's energies favour large dipoles more than r²SCAN's do, so it probably exaggerates differences between layers. The slab's free faces can set its gap. The melt's height is fixed by an assumed volume for each oxide, which the added thickness mostly repeats.", "note": "This is one small glass. Its step scatters from glass to glass by 0.6 to 1.2 V, depending on the layer, so only the mean of many is a prediction. A state's shares are as the DFT code divides it among the atoms, and another division would give other shares.", "zero_of_the_shifts": "The blank only adds HfO₂ to HfO₂, which should shift nothing, yet its vacuum step lies 0.26 ± 0.05 V from that of the stack with no layer, for an unknown cause. So the zero of these shifts is unsure by about that much, and those from the blank were mostly more negative than the measured ones.", "threshold_shift_of_all_cells_V": {"mean": -0.362, "standard_error": 0.067, "cells": 127, "mean_from_the_stack_with_no_layer": -0.097}, "r2SCAN": {"vacuum_step_hafnia_less_silica_eV": -1.157, "slab_gap_eV": 2.151, "highest_filled_state_shares": {"O": 0.94, "Si": 0.0, "Hf": 0.05, "Ge": 0.0, "Mo": 0.0}, "lowest_empty_state_shares": {"O": 0.37, "Si": 0.0, "Hf": 0.04, "Ge": 0.0, "Mo": 0.59}, "threshold_shift_V": -0.451, "largest_force_left_eV_per_angstrom": 0.083, "dopants": {"Ge": {"effective_coordination_number": 3.93, "oxygen_bond_angstrom": 1.761, "share_of_its_oxygens_on_Si": 0.14, "share_of_its_oxygens_on_Hf": 0.64}, "Mo": {"effective_coordination_number": 3.98, "oxygen_bond_angstrom": 1.795, "share_of_its_oxygens_on_Si": 0.11, "share_of_its_oxygens_on_Hf": 0.61}}, "Si_O_Si_bridges": 46, "oxygens_on_one_Si": 4, "O_O_bonds": 0}, "structure_from_the_learned_potentials": {"cell_angstrom": [10.5, 10.5, 30.0], "elements": "O O O Si O Si O Si O O O Si Si O Si O Si O O Si O O O Si Si O O O Si Si O Si O Si O Si O Si O Si O O Si O Si O O O O Si O O O O O O O O O O Si O Si O Si O O O O O Si O Hf Hf O Hf O O O O O O Hf O Hf Hf O Hf O Hf O O O O O Hf Hf Hf O O Hf O Hf O O O O Hf Hf O O O Hf O O O Hf O O Hf O O O Hf O O O O O O Hf O Hf O O O Hf O O Hf O O Hf O O O O Ge Ge O O Mo Mo O O Mo O Mo Ge O O O O O O O O O Ge O O O", "tags": "1110100110100011111010010000001110010101011001001011010100111100100011102221121221221211112211121112121211212121221211222122212121112122121212211111111111111111111111111111", "positions_angstrom": [[2.563, 5.949, 10.048], [3.642, 1.9, 11.959], [4.359, 0.46, 9.84], [3.048, 6.274, 8.553], [5.917, 5.889, 9.82], [3.704, 4.766, 6.088], [3.866, 1.414, 7.598], [4.392, 0.529, 11.449], [1.215, 10.166, 12.383], [5.513, 8.206, 5.473], [6.918, 5.307, 12.148], [8.765, 9.824, 6.406], [5.03, 0.634, 8.415], [2.208, 0.648, 5.649], [2.227, 9.147, 11.626], [5.935, 0.221, 11.81], [5.646, 7.313, 9.12], [6.698, 8.527, 13.054], [8.481, 1.483, 9.928], [8.962, 6.721, 6.597], [4.448, 6.429, 11.938], [8.94, 5.704, 7.877], [10.147, 10.12, 5.561], [2.864, 6.172, 11.625], [7.987, 1.631, 8.392], [7.657, 6.452, 5.626], [0.04, 3.918, 9.034], [5.44, 9.821, 7.524], [5.764, 9.775, 5.916], [8.961, 4.293, 8.673], [9.392, 4.473, 12.659], [6.587, 9.221, 11.586], [1.109, 1.437, 8.958], [3.611, 1.467, 5.998], [2.461, 5.691, 5.485], [5.555, 5.413, 11.31], [8.666, 0.412, 7.596], [9.0, 0.212, 10.785], [1.766, 6.825, 7.732], [1.029, 10.328, 9.159], [6.324, 6.992, 7.67], [8.264, 4.247, 10.177], [3.372, 3.424, 11.352], [6.371, 1.542, 8.465], [6.106, 6.777, 6.065], [8.057, 9.471, 11.026], [8.414, 3.063, 7.743], [5.112, 5.533, 5.662], [2.087, 9.458, 10.036], [1.471, 6.856, 6.123], [5.968, 8.42, 10.284], [10.168, 10.016, 9.937], [4.819, 0.511, 5.321], [5.019, 7.552, 17.281], [8.879, 8.308, 7.002], [4.881, 3.95, 11.124], [3.632, 4.993, 7.708], [3.628, 3.132, 5.675], [8.638, 6.296, 14.574], [0.75, 2.31, 11.347], [0.503, 1.13, 12.436], [2.088, 7.564, 12.035], [1.202, 9.896, 6.068], [1.726, 8.403, 5.588], [8.036, 4.165, 11.808], [1.096, 9.805, 7.672], [4.09, 7.516, 8.751], [7.354, 10.024, 5.589], [7.414, 2.79, 12.48], [2.563, 3.317, 9.947], [1.031, 2.817, 9.79], [10.402, 6.494, 5.855], [4.055, 9.443, 24.245], [9.312, 9.438, 24.257], [5.201, 0.69, 24.679], [2.874, 9.478, 20.495], [4.407, 2.577, 18.994], [0.275, 2.438, 22.86], [7.547, 6.543, 18.714], [5.527, 5.942, 22.86], [5.198, 4.193, 24.674], [2.629, 7.839, 16.473], [4.051, 5.939, 24.244], [8.057, 2.438, 22.674], [4.111, 9.581, 16.74], [1.392, 0.69, 23.142], [9.424, 0.793, 20.583], [0.382, 7.911, 19.02], [0.864, 1.687, 13.923], [8.446, 6.069, 20.613], [0.278, 9.44, 22.862], [8.053, 5.942, 22.673], [1.705, 9.304, 18.888], [4.2, 7.702, 20.744], [4.151, 0.665, 20.594], [1.387, 7.689, 23.138], [8.301, 2.379, 20.523], [2.878, 2.324, 20.547], [7.725, 8.857, 15.981], [2.761, 0.695, 24.618], [7.693, 2.9, 17.084], [10.454, 7.684, 24.672], [3.065, 6.005, 20.601], [5.197, 7.69, 24.675], [4.328, 9.32, 18.887], [6.906, 0.718, 21.022], [8.015, 0.69, 24.635], [5.696, 7.747, 19.334], [4.052, 2.439, 24.247], [1.73, 0.663, 21.081], [2.8, 5.936, 22.655], [6.202, 4.351, 17.79], [1.389, 4.188, 23.14], [2.806, 9.451, 22.657], [4.128, 4.179, 20.791], [5.532, 9.443, 22.865], [5.59, 0.6, 19.206], [6.848, 9.451, 19.162], [2.758, 4.191, 24.613], [9.309, 2.436, 24.257], [0.272, 5.937, 22.857], [9.96, 5.799, 19.037], [8.012, 7.69, 24.63], [6.643, 4.19, 23.156], [10.454, 4.187, 24.674], [4.633, 5.813, 19.077], [2.805, 2.438, 22.656], [2.107, 6.253, 18.703], [2.758, 7.692, 24.607], [5.162, 0.603, 17.282], [8.38, 9.645, 20.522], [1.632, 7.622, 20.94], [9.307, 5.936, 24.256], [6.798, 4.306, 20.731], [8.011, 4.189, 24.63], [8.061, 9.448, 22.674], [0.288, 3.958, 19.438], [10.459, 0.687, 24.677], [10.233, 10.194, 15.944], [6.647, 0.691, 23.159], [6.918, 7.507, 21.011], [5.532, 2.44, 22.866], [6.642, 7.691, 23.157], [5.101, 9.403, 15.081], [2.61, 4.636, 12.216], [6.456, 2.778, 15.456], [3.504, 5.17, 16.32], [6.753, 9.443, 14.584], [8.875, 6.223, 17.553], [10.01, 7.445, 17.142], [8.092, 0.96, 17.104], [0.955, 0.978, 15.64], [9.471, 4.819, 14.544], [9.491, 7.839, 20.589], [7.512, 0.462, 14.154], [3.43, 6.518, 17.306], [0.707, 2.278, 16.652], [5.486, 3.972, 19.373], [8.763, 9.879, 16.985], [8.722, 4.758, 16.628], [1.602, 4.338, 21.005], [2.527, 0.256, 16.006], [6.813, 2.336, 19.039], [9.375, 9.411, 18.574], [3.678, 9.707, 12.057], [0.58, 5.112, 14.946], [9.447, 0.781, 12.236], [8.921, 2.917, 14.953], [7.452, 2.2, 14.152], [1.67, 2.637, 19.059], [9.382, 4.156, 20.95], [9.203, 2.993, 18.696]]}, "structure_after_r2SCAN": {"cell_angstrom": [10.5, 10.5, 30.0], "elements": "O O O Si O Si O Si O O O Si Si O Si O Si O O Si O O O Si Si O O O Si Si O Si O Si O Si O Si O Si O O Si O Si O O O O Si O O O O O O O O O O Si O Si O Si O O O O O Si O Hf Hf O Hf O O O O O O Hf O Hf Hf O Hf O Hf O O O O O Hf Hf Hf O O Hf O Hf O O O O Hf Hf O O O Hf O O O Hf O O Hf O O O Hf O O O O O O Hf O Hf O O O Hf O O Hf O O Hf O O O O Ge Ge O O Mo Mo O O Mo O Mo Ge O O O O O O O O O Ge O O O", "tags": "1110100110100011111010010000001110010101011001001011010100111100100011102221121221221211112211121112121211212121221211222122212121112122121212211111111111111111111111111111", "positions_angstrom": [[2.561, 5.959, 10.05], [3.607, 1.906, 11.949], [4.341, 0.459, 9.83], [3.048, 6.274, 8.553], [5.875, 5.882, 9.828], [3.704, 4.766, 6.088], [3.866, 1.414, 7.598], [4.364, 0.542, 11.438], [1.224, 10.213, 12.399], [5.513, 8.206, 5.473], [6.908, 5.365, 12.143], [8.765, 9.824, 6.406], [5.03, 0.634, 8.415], [2.208, 0.648, 5.649], [2.212, 9.167, 11.635], [5.919, 0.257, 11.772], [5.638, 7.302, 9.112], [6.708, 8.607, 12.989], [8.502, 1.531, 9.918], [8.962, 6.721, 6.597], [4.417, 6.448, 11.952], [8.94, 5.704, 7.877], [10.147, 10.12, 5.561], [2.836, 6.189, 11.629], [7.987, 1.631, 8.392], [7.657, 6.452, 5.626], [0.04, 3.918, 9.034], [5.44, 9.821, 7.524], [5.764, 9.775, 5.916], [8.961, 4.293, 8.673], [9.382, 4.576, 12.588], [6.572, 9.261, 11.51], [1.167, 1.456, 8.903], [3.611, 1.467, 5.998], [2.461, 5.691, 5.485], [5.525, 5.436, 11.329], [8.666, 0.412, 7.596], [8.997, 0.238, 10.748], [1.766, 6.825, 7.732], [1.058, 10.355, 9.147], [6.324, 6.992, 7.67], [8.239, 4.316, 10.136], [3.354, 3.442, 11.369], [6.371, 1.542, 8.465], [6.106, 6.777, 6.065], [8.015, 9.514, 10.885], [8.414, 3.063, 7.743], [5.112, 5.533, 5.662], [2.089, 9.477, 10.044], [1.471, 6.856, 6.123], [5.936, 8.424, 10.258], [10.197, 10.07, 9.932], [4.819, 0.511, 5.321], [4.755, 7.899, 17.009], [8.879, 8.308, 7.002], [4.869, 3.963, 11.177], [3.632, 4.993, 7.708], [3.628, 3.132, 5.675], [8.734, 6.615, 14.318], [0.693, 2.294, 11.269], [0.46, 1.148, 12.384], [2.058, 7.582, 12.034], [1.202, 9.896, 6.068], [1.726, 8.403, 5.588], [8.033, 4.245, 11.747], [1.096, 9.805, 7.672], [4.09, 7.516, 8.751], [7.354, 10.024, 5.589], [7.429, 2.844, 12.337], [2.566, 3.334, 9.954], [1.044, 2.823, 9.75], [10.402, 6.494, 5.855], [3.694, 9.815, 23.954], [8.951, 9.81, 23.966], [4.84, 1.062, 24.388], [2.556, 9.855, 20.205], [4.095, 2.942, 18.676], [-0.086, 2.81, 22.57], [7.24, 6.909, 18.44], [5.166, 6.314, 22.569], [4.837, 4.564, 24.383], [2.395, 8.205, 16.135], [3.69, 6.311, 23.953], [7.696, 2.81, 22.383], [3.926, 9.906, 16.454], [1.032, 1.062, 22.852], [9.088, 1.14, 20.336], [0.09, 8.253, 18.785], [0.764, 1.864, 13.808], [8.131, 6.427, 20.347], [-0.083, 9.811, 22.571], [7.692, 6.313, 22.382], [1.401, 9.647, 18.608], [3.87, 8.058, 20.451], [3.829, 1.036, 20.294], [1.026, 8.06, 22.848], [7.982, 2.728, 20.26], [2.571, 2.693, 20.258], [7.487, 9.095, 15.888], [2.4, 1.066, 24.327], [7.405, 3.24, 16.848], [10.094, 8.056, 24.381], [2.737, 6.362, 20.308], [4.836, 8.062, 24.385], [4.033, 9.691, 18.606], [6.571, 1.075, 20.733], [7.655, 1.062, 24.345], [5.382, 8.103, 19.056], [3.691, 2.811, 23.956], [1.408, 1.038, 20.781], [2.439, 6.308, 22.364], [5.885, 4.701, 17.479], [1.028, 4.56, 22.849], [2.445, 9.822, 22.366], [3.812, 4.542, 20.497], [5.172, 9.815, 22.574], [5.296, 0.954, 18.928], [6.549, 9.794, 18.888], [2.397, 4.563, 24.322], [8.948, 2.807, 23.966], [-0.088, 6.309, 22.566], [9.639, 6.158, 18.77], [7.651, 8.062, 24.339], [6.282, 4.562, 22.865], [10.093, 4.559, 24.384], [4.315, 6.157, 18.783], [2.444, 2.809, 22.365], [1.808, 6.617, 18.396], [2.397, 8.064, 24.317], [4.96, 0.935, 16.988], [8.055, 9.978, 20.267], [1.298, 7.98, 20.649], [8.946, 6.308, 23.965], [6.455, 4.68, 20.442], [7.65, 4.561, 24.339], [7.7, 9.819, 22.383], [-0.037, 4.322, 19.159], [10.098, 1.059, 24.386], [9.997, 10.508, 15.821], [6.286, 1.063, 22.868], [6.589, 7.87, 20.73], [5.171, 2.812, 22.575], [6.281, 8.063, 22.866], [4.935, 9.711, 14.794], [2.577, 4.652, 12.219], [6.236, 3.019, 15.183], [3.249, 5.552, 15.996], [6.614, 9.642, 14.428], [8.572, 6.614, 17.283], [9.759, 7.785, 16.884], [7.805, 1.284, 16.945], [0.741, 1.28, 15.556], [9.392, 5.062, 14.439], [9.171, 8.173, 20.364], [7.464, 0.631, 14.084], [3.14, 6.88, 17.006], [0.452, 2.625, 16.493], [5.171, 4.332, 19.07], [8.498, 10.22, 16.804], [8.423, 5.129, 16.376], [1.265, 4.726, 20.721], [2.325, 0.6, 15.928], [6.49, 2.711, 18.789], [9.096, 9.733, 18.381], [3.673, 9.711, 12.05], [0.494, 5.243, 14.914], [9.415, 0.748, 12.222], [8.741, 3.156, 14.885], [7.349, 2.362, 14.027], [1.382, 3.04, 18.778], [9.06, 4.505, 20.681], [8.888, 3.344, 18.433]]}, "run_times": ["melt and quench of 2 cells with the learned potential PET-MAD, 64 runs (172 atoms): 2,213 to 8,244 s each on 4 vCPUs (AMD EPYC, Intel Xeon).", "r²SCAN relaxation, 128 runs (172 atoms): 115 to 1,035 s each on 16 vCPUs (AMD EPYC, Intel Xeon).", "HSE06 single point, 4 runs (172 atoms): 483 to 725 s each on 16 vCPUs (AMD EPYC, Intel Xeon)."]}